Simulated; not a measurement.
{"formula": "VPd3Cu2", "space_group": "P4/mmm", "property": "relaxed structure and formation energy", "method": {"name": "r²SCAN", "program": "dft", "known_error": "On magnetic metals in our tests, it missed measured formation enthalpies by 0.08 eV per atom and volumes by 2% on average. Its competing phases and elements may have used any of our builds. Put on one zero, their energies agreed within 0.13 meV per atom in nine of ten, but about one magnetic run in fifty ended in another state."}, "notes": ["A learned potential took the relaxation's first steps, and DFT finished it. No distortion of lower symmetry was looked for, except any that an order of spins or orbitals brings, so the crystal may be unstable against one.", "The hull is built from a list of measured and predicted phases of these elements, in the same method. Most of those were relaxed by a learned potential and then loosely by DFT, which in a few left the potential's cell as it was.", "In our tests the cohesive energies of 22 transition metals missed by 0.4 eV per atom on average, and a compound carries its elements' errors in proportion.", "The states at the Fermi level are averaged over about 0.1 eV.", "A label such as Pd1 counts that element's sites, in the structure's order.", "The formation energy is relative to bcc V, fcc Pd (ferromagnetic in r²SCAN, unlike the real metal; the moments lower that metal by about 10 meV per Pd atom) and fcc Cu.", "Our list of phases has no other structure of this formula, so none was compared.", "r²SCAN can give a metal moments that are too large, or that the real one lacks, and can choose the wrong order."], "caution": "Some of these results are doubtful; see the notes after them.", "structure": {"cell": {"a": 2.791, "c": 10.522}, "sites": [["V", "1a", 0, 0, 0], ["Pd", "1d", 0.5, 0.5, 0.5], ["Pd", "2h", 0.5, 0.5, 0.1731], ["Cu", "2g", 0, 0, 0.3399]], "relaxed_in": "r²SCAN", "before_relaxation": {"source": "a calculated one from the Alexandria database", "space_group": "P4/mmm", "cell": {"a": 2.782, "c": 10.819}, "sites": [["V", "1a", 0, 0, 0], ["Pd", "1d", 0.5, 0.5, 0.5], ["Pd", "2h", 0.5, 0.5, 0.1678], ["Cu", "2g", 0, 0, 0.3378]]}}, "values": {"formation_energy_eV_per_atom": -0.182, "energy_above_hull_meV_per_atom": 30, "cohesive_energy_eV_per_atom": 4.31, "band_gap_eV": 0.0, "states_at_fermi_level_per_eV_per_atom": 0.65, "unenhanced_sommerfeld_coefficient_mJ_per_K2_per_mol_of_atoms": 1.54, "density_g_per_cm3": 10.08, "volume_Å3_per_atom": 13.66, "magnetic_order": "antiferromagnetic", "kind_of_order_is_decided_in_this_method": true, "net_moment_μB_per_formula_unit": 0.0, "dimensions_of_bonding": 3, "is_polar": false, "nearest_neighbours_Å": {"Pd–Cu": 2.59, "V–Pd": 2.69}, "neighbours": {"V": "8 Pd at 2.69 Å and 4 V at 2.79 Å [cuboctahedron]", "Pd1": "8 Cu at 2.59 Å and 4 Pd at 2.79 Å [cuboctahedron]", "Pd2": "4 Cu at 2.64 Å, 4 V at 2.69 Å and 4 Pd at 2.79 Å [cuboctahedron]", "Cu": "8 Pd (4 at 2.59 and 4 at 2.64 Å) and 4 Cu at 2.79 Å [cuboctahedron]"}, "shortest_distances_of_other_pairs_Å": {"V–Cu": 3.58}, "lowest_mixture_of_other_formulas": [{"formula": "VPd2", "space_group": "Immm", "share_of_atoms": 0.429, "formation_energy_eV_per_atom": -0.314, "structure_is_from": "the Materials Project"}, {"formula": "VPd6Cu5", "space_group": "Cmmm", "share_of_atoms": 0.286, "formation_energy_eV_per_atom": -0.171, "structure_is_from": "Alexandria"}, {"formula": "PdCu3", "space_group": "P4/mmm", "share_of_atoms": 0.286, "formation_energy_eV_per_atom": -0.102, "structure_is_from": "the Materials Project"}], "energy_above_that_mixture_meV_per_atom": 30}, "notes_on_the_results": {"notes": ["In its magnetic order, a distortion strains the crystal by up to 0.5%, which is averaged out in the structure that is given."]}, "run_times": {"relaxation_and_ground_state": ["The learned potential PET-OMat, first guess at the structure, which DFT may not use (6 atoms): 7 s on 4 vCPUs (AMD EPYC).", "r²SCAN single point, 10 runs: from 10 s (6 atoms, 128 k-points, spin-polarised) to 33 s (12 atoms, 288 k-points, spin-polarised, light settings) on 4 vCPUs (AMD EPYC), summing to 3.0 min.", "r²SCAN single point, 7 runs (spin-polarised): from 11 s (12 atoms, 300 k-points, light settings) to 35 s (24 atoms, 144 k-points, light settings) on 16 vCPUs (AMD EPYC), summing to 2.6 min.", "r²SCAN relaxation, 2 runs (spin-polarised, 6 steps): 11 s (6 atoms, 484 k-points) and 23 s (12 atoms, 252 k-points) on 16 vCPUs (AMD EPYC).", "r²SCAN single point with band energies (12 atoms, 546 k-points, bands at 261 k-points, spin-polarised): 49 s on 16 vCPUs (AMD EPYC).", "Together these used 77 vCPU-minutes."]}}